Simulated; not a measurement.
{"formula": "Ru2GaB2", "space_group": "I4/mmm", "property": "relaxed structure and formation energy", "method": {"name": "r²SCAN", "program": "dft", "known_error": "On alloys and other crystals with few anions or none in our tests, it missed measured formation enthalpies by 0.05 eV per atom and volumes by 1.5% on average. Its competing phases and elements may have used any of our builds. Put on one zero, their energies agreed within 0.13 meV per atom in nine of ten, but about one magnetic run in fifty ended in another state."}, "notes": ["A learned potential took the relaxation's first steps, and DFT finished it. No distortion of lower symmetry was looked for, except any that an order of spins or orbitals brings, so the crystal may be unstable against one.", "The hull is built from a list of measured and predicted phases of these elements, in the same method. Most of those were relaxed by a learned potential and then loosely by DFT, which in a few left the potential's cell as it was.", "In our tests the cohesive energies of 22 transition metals missed by 0.4 eV per atom on average, and a compound carries its elements' errors in proportion.", "The states at the Fermi level are averaged over about 0.1 eV.", "Our list of phases has no other structure of this formula, so none was compared."], "values": {"formation_energy_eV_per_atom": -0.311, "energy_above_hull_meV_per_atom": 70, "cohesive_energy_eV_per_atom": 5.87, "band_gap_eV": 0.0, "states_at_fermi_level_per_eV_per_atom": 0.38, "unenhanced_sommerfeld_coefficient_mJ_per_K2_per_mol_of_atoms": 0.9, "density_g_per_cm3": 9.04, "volume_Å3_per_atom": 10.78, "magnetic_order": "none", "dimensions_of_bonding": 3, "is_polar": false, "nearest_neighbours_Å": {"B–B": 2.06, "Ru–B": 2.17, "Ru–Ga": 2.59}, "neighbours": {"Ru": "4 B at 2.17 Å, 4 Ga at 2.59 Å and 5 Ru (4 at 2.91 and 1 at 3.14 Å)", "Ga": "8 Ru at 2.59 Å and 4 Ga at 2.91 Å [distorted cuboctahedron]", "B": "4 B at 2.06 Å and 4 Ru at 2.17 Å"}, "lowest_mixture_of_other_formulas": [{"formula": "Ru2B3", "space_group": "P6_3/mmc", "share_of_atoms": 0.5, "formation_energy_eV_per_atom": -0.357, "structure_is_from": "the Materials Project"}, {"formula": "RuGa2", "space_group": "Fddd", "share_of_atoms": 0.3, "formation_energy_eV_per_atom": -0.439, "structure_is_from": "the Materials Project"}, {"formula": "RuB", "space_group": "P-6m2", "share_of_atoms": 0.2, "formation_energy_eV_per_atom": -0.356, "structure_is_by_analogy": true}], "energy_above_that_mixture_meV_per_atom": 70}, "structure": {"cell": {"a": 2.907, "c": 12.76}, "sites": [["Ru", "4e", 0, 0, 0.3768], ["Ga", "2a", 0, 0, 0], ["B", "4d", 0, 0.5, 0.25]], "relaxed_in": "r²SCAN", "before_relaxation": {"source": "a calculated one from the Alexandria database", "space_group": "I4/mmm", "cell": {"a": 2.926, "c": 12.9}, "sites": [["Ru", "4e", 0, 0, 0.3758], ["Ga", "2a", 0, 0, 0], ["B", "4d", 0, 0.5, 0.25]]}}, "notes_on_the_results": {"notes": ["The formation energy is relative to hcp Ru, α-Ga and α-rhombohedral B.", "No lower state came from starting with parallel spins."]}, "run_times": {"relaxation_and_ground_state": ["The learned potential PET-MAD, first guess at the structure, which DFT may not use (5 atoms): 15 s on 4 vCPUs (Intel Xeon).", "r²SCAN single point, 5 runs (5 atoms): from 4 s (243 k-points, spin-polarised) to 8 s (1,600 k-points) on 4 vCPUs (AMD EPYC), summing to 31 s.", "r²SCAN relaxation (5 atoms, 675 k-points, 8 steps): 13 s on 4 vCPUs (AMD EPYC).", "r²SCAN single point with band energies (5 atoms, 800 k-points, bands at 346 k-points): 9 s on 4 vCPUs (AMD EPYC).", "Together these used 4.5 vCPU-minutes."]}}